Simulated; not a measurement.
{"material": "amorphous SiO₂/largely crystalline HfO₂ with an oxide layer of 50% Ta and 50% V", "family": "dipole layers between amorphous silica and largely crystalline hafnia", "design": {"dopant": "Ta", "codopant": "V", "share": 50}, "added_cations_1e14_per_cm2": {"Ta": 3.63, "V": 3.63}, "method": "Learned potentials made this structure. NEP89 quenched the two films, and PET-MAD relaxed them, and then, with every mass set to 25 u, melted the middle of the stack at 5000 K, held it at 3200 K for 4.5 ps, cooled it to 1400 K in 9 ps and then to 100 K, and relaxed it. r²SCAN at 500 eV (PAW, Γ point, dipole correction) then relaxed it for up to 12 steps, towards 0.12 eV/Å. Atoms tagged 0 stayed where the potentials put them, and those tagged 2 moved as one body. The undoped stacks' and crystalline oxides' values were calculated beforehand in the DFT code, with the same PAW files. A threshold shift is the vacuum step of a blank, which is the same stack with a layer of HfO₂, less this stack's.", "check_against_measurements": "This method missed its check: for six elements, differences between mean shifts were 0.32 V off, where 0.25 was allowed and predicting no change gives 0.44. That supports a large change's direction, and not its size. The other quantities are unchecked. No measured shift was compared for V.", "limits": "There is no silicon channel, gate metal or fixed charge, and the layer was put at the interface by hand. The potentials have no explicit long-range electrostatics. PET-MAD's energies favour large dipoles more than r²SCAN's do, so it probably exaggerates differences between layers. The slab's free faces can set its gap. The melt's height is fixed by an assumed volume for each oxide, which the added thickness mostly repeats.", "note": "This is one small glass. Its step scatters from glass to glass by 0.6 to 1.2 V, depending on the layer, so only the mean of many is a prediction. A state's shares are as the DFT code divides it among the atoms, and another division would give other shares.", "zero_of_the_shifts": "The blank only adds HfO₂ to HfO₂, which should shift nothing, yet its vacuum step lies 0.26 ± 0.05 V from that of the stack with no layer, for an unknown cause. So the zero of these shifts is unsure by about that much, and those from the blank were mostly more negative than the measured ones.", "threshold_shift_of_all_cells_V": {"mean": -0.324, "standard_error": 0.056, "cells": 124, "mean_from_the_stack_with_no_layer": -0.07}, "r2SCAN": {"vacuum_step_hafnia_less_silica_eV": -2.527, "slab_gap_eV": 1.43, "highest_filled_state_shares": {"O": 0.95, "Si": 0.01, "Hf": 0.01, "V": 0.0, "Ta": 0.03}, "lowest_empty_state_shares": {"O": 0.23, "Si": 0.0, "Hf": 0.03, "V": 0.74, "Ta": 0.0}, "threshold_shift_V": 1.511, "largest_force_left_eV_per_angstrom": 0.107, "dopants": {"Ta": {"effective_coordination_number": 5.28, "oxygen_bond_angstrom": 1.972, "share_of_its_oxygens_on_Si": 0.14, "share_of_its_oxygens_on_Hf": 0.62}, "V": {"effective_coordination_number": 3.63, "oxygen_bond_angstrom": 1.712, "share_of_its_oxygens_on_Si": 0.13, "share_of_its_oxygens_on_Hf": 0.4}}, "Si_O_Si_bridges": 44, "oxygens_on_one_Si": 8, "O_O_bonds": 0}, "structure_from_the_learned_potentials": {"cell_angstrom": [10.5, 10.5, 30.0], "elements": "O Si O O O Si Si Si Si O O Si O O O O Si O O O O O O Si O Si O O O O O Si O O O O Si O O Si O O Si O Si Si O O O Si Si Si Si O Si Si O Si O O O Si Si O O O O O O O O O O Hf O O O Hf Hf Hf O O O Hf O O O O Hf Hf Hf Hf O Hf Hf O O O O O Hf Hf O O O Hf Hf Hf O O O O O O O Hf O O O O O O O Hf O O Hf Hf Hf O O Hf O O O O Hf O O O O O O Hf O O O O O V Ta V O O O O O V O O Ta O V O O O O O O Ta O Ta", "tags": "1001110111111100000110001101011101111010101110000101000111010000011100012222111221212111111121221122212122212222111211122112121221112211221122121111111111111111111111111111", "positions_angstrom": [[4.582, 0.476, 11.831], [4.524, 10.298, 5.931], [1.972, 4.996, 6.477], [3.157, 0.127, 9.703], [3.681, 5.725, 10.99], [1.032, 2.577, 11.099], [3.104, 3.962, 7.048], [0.326, 8.708, 12.125], [5.301, 9.54, 11.443], [1.106, 9.262, 9.223], [0.068, 1.71, 19.036], [1.638, 10.42, 10.192], [2.192, 1.928, 12.075], [7.648, 2.908, 10.372], [4.598, 0.019, 7.569], [3.506, 0.895, 5.268], [0.924, 6.164, 6.943], [7.426, 4.479, 6.324], [9.435, 8.549, 8.641], [1.574, 7.939, 16.805], [6.854, 9.605, 11.846], [1.912, 10.171, 6.873], [0.801, 6.593, 8.512], [9.848, 1.529, 6.276], [4.269, 2.362, 13.523], [7.201, 5.434, 12.349], [3.828, 8.836, 5.707], [8.194, 1.272, 12.286], [4.62, 3.964, 6.38], [3.488, 8.768, 19.358], [5.658, 5.85, 12.737], [0.251, 7.897, 9.336], [3.237, 8.404, 8.226], [4.156, 3.085, 10.841], [8.283, 6.386, 13.09], [2.019, 3.548, 14.514], [3.831, 1.931, 11.994], [7.57, 10.186, 7.525], [7.704, 3.899, 12.731], [2.565, 8.672, 6.751], [9.405, 9.45, 12.208], [9.697, 3.078, 6.682], [8.441, 2.78, 11.796], [4.595, 8.188, 11.993], [6.813, 1.695, 17.022], [2.15, 1.126, 6.151], [9.974, 0.565, 7.589], [9.91, 5.659, 6.559], [6.497, 2.114, 6.912], [3.263, 4.351, 10.178], [7.138, 0.727, 6.341], [8.257, 10.342, 11.528], [8.919, 4.444, 7.03], [8.658, 4.427, 8.649], [4.135, 9.626, 8.854], [7.35, 4.289, 9.582], [5.344, 9.291, 9.822], [4.256, 6.601, 12.302], [6.092, 4.233, 8.527], [0.832, 1.328, 10.052], [2.488, 2.455, 7.047], [8.942, 10.105, 8.407], [6.124, 3.7, 6.983], [1.508, 7.546, 6.269], [8.492, 1.073, 5.496], [7.23, 5.471, 10.69], [8.576, 0.078, 9.935], [0.183, 7.568, 10.93], [3.309, 4.565, 8.513], [6.03, 0.002, 5.395], [0.724, 1.404, 5.418], [1.707, 3.91, 10.455], [3.572, 2.709, 22.914], [5.322, 3.826, 23.195], [0.076, 5.236, 22.713], [5.316, 5.197, 24.664], [6.109, 3.178, 17.266], [7.085, 0.223, 20.554], [6.95, 5.603, 20.687], [7.075, 1.243, 24.305], [7.073, 10.486, 22.723], [10.355, 1.427, 14.621], [1.821, 10.446, 24.677], [2.023, 1.895, 18.286], [7.07, 7.96, 22.906], [5.418, 9.366, 20.935], [7.407, 6.751, 18.853], [8.19, 1.545, 16.189], [5.33, 2.781, 19.335], [3.592, 10.471, 20.528], [0.134, 5.497, 20.584], [3.985, 10.316, 16.698], [3.561, 5.237, 22.714], [8.998, 2.939, 19.364], [8.826, 3.824, 23.198], [8.819, 5.199, 24.665], [2.043, 1.324, 20.355], [5.363, 6.669, 20.582], [8.828, 10.447, 24.675], [5.323, 10.447, 24.678], [5.32, 9.077, 23.205], [5.472, 8.057, 19.098], [3.569, 10.485, 22.721], [7.131, 1.466, 18.702], [0.075, 2.71, 22.916], [3.566, 6.488, 24.299], [1.823, 3.827, 23.202], [0.164, 0.334, 20.579], [0.074, 10.487, 22.717], [0.069, 7.961, 22.909], [5.326, 2.39, 24.724], [1.815, 7.64, 24.728], [9.073, 4.12, 21.039], [3.108, 1.837, 16.322], [5.446, 1.418, 20.802], [3.574, 1.24, 24.305], [7.234, 5.725, 15.554], [3.668, 6.803, 15.896], [5.711, 0.739, 16.37], [1.825, 2.389, 24.732], [5.32, 7.637, 24.727], [5.002, 8.787, 17.329], [5.111, 4.127, 21.026], [7.068, 6.49, 24.294], [9.712, 4.014, 15.18], [7.065, 5.236, 22.709], [7.256, 5.11, 17.382], [8.821, 9.078, 23.201], [0.075, 1.238, 24.305], [8.74, 3.694, 17.504], [5.111, 5.813, 17.907], [1.576, 8.569, 18.607], [7.077, 2.711, 22.911], [8.816, 7.64, 24.726], [8.782, 1.345, 20.775], [2.61, 6.164, 20.038], [1.818, 9.078, 23.202], [3.568, 7.96, 22.915], [4.088, 1.083, 18.692], [1.704, 9.414, 21.014], [1.819, 5.198, 24.675], [8.824, 2.39, 24.732], [8.82, 9.268, 21.099], [0.068, 6.492, 24.298], [2.01, 10.442, 17.812], [1.769, 4.113, 21.137], [2.117, 5.115, 17.245], [9.214, 6.06, 17.076], [3.034, 9.316, 15.114], [3.298, 4.804, 20.623], [0.153, 4.825, 16.79], [3.4, 2.933, 14.955], [8.698, 8.222, 15.297], [4.317, 4.286, 15.657], [0.481, 6.154, 15.314], [3.428, 3.629, 19.2], [0.164, 7.152, 19.358], [3.781, 5.461, 16.807], [7.049, 4.058, 19.431], [3.113, 6.742, 13.463], [8.878, 8.081, 19.577], [0.654, 2.799, 16.869], [9.75, 2.348, 15.741], [7.266, 9.198, 19.137], [10.199, 9.504, 19.024], [1.481, 9.772, 11.674], [10.071, 2.994, 11.677], [8.802, 6.666, 20.92], [0.763, 8.162, 13.581], [8.899, 6.55, 14.948], [0.078, 4.445, 18.937], [2.109, 7.711, 14.887]]}, "structure_after_r2SCAN": {"cell_angstrom": [10.5, 10.5, 30.0], "elements": "O Si O O O Si Si Si Si O O Si O O O O Si O O O O O O Si O Si O O O O O Si O O O O Si O O Si O O Si O Si Si O O O Si Si Si Si O Si Si O Si O O O Si Si O O O O O O O O O O Hf O O O Hf Hf Hf O O O Hf O O O O Hf Hf Hf Hf O Hf Hf O O O O O Hf Hf O O O Hf Hf Hf O O O O O O O Hf O O O O O O O Hf O O Hf Hf Hf O O Hf O O O O Hf O O O O O O Hf O O O O O V Ta V O O O O O V O O Ta O V O O O O O O Ta O Ta", "tags": "1001110111111100000110001101011101111010101110000101000111010000011100012222111221212111111121221122212122212222111211122112121221112211221122121111111111111111111111111111", "positions_angstrom": [[4.632, 0.325, 11.76], [4.524, 10.298, 5.931], [1.972, 4.996, 6.477], [3.167, 0.114, 9.718], [3.852, 5.582, 10.906], [1.079, 2.512, 11.079], [3.104, 3.962, 7.048], [0.326, 8.661, 12.092], [5.379, 9.416, 11.374], [1.12, 9.231, 9.218], [0.291, 1.282, 18.663], [1.647, 10.373, 10.195], [2.271, 1.817, 12.0], [7.662, 2.888, 10.354], [4.598, 0.019, 7.569], [3.506, 0.895, 5.268], [0.924, 6.164, 6.943], [7.426, 4.479, 6.324], [9.435, 8.549, 8.641], [1.723, 7.533, 16.552], [6.919, 9.522, 11.797], [1.912, 10.171, 6.873], [0.801, 6.593, 8.512], [9.848, 1.529, 6.276], [4.45, 2.252, 13.302], [7.294, 5.413, 12.313], [3.828, 8.836, 5.707], [8.193, 1.258, 12.282], [4.62, 3.964, 6.38], [3.753, 8.337, 19.002], [5.756, 5.771, 12.748], [0.24, 7.885, 9.322], [3.237, 8.404, 8.226], [4.208, 2.932, 10.672], [8.401, 6.412, 12.959], [2.224, 3.395, 14.365], [3.9, 1.785, 11.819], [7.57, 10.186, 7.525], [7.807, 3.893, 12.7], [2.565, 8.672, 6.751], [9.448, 9.465, 12.218], [9.697, 3.078, 6.682], [8.486, 2.752, 11.756], [4.696, 8.053, 11.919], [7.056, 1.264, 16.586], [2.15, 1.126, 6.151], [9.974, 0.565, 7.589], [9.91, 5.659, 6.559], [6.497, 2.114, 6.912], [3.325, 4.249, 10.126], [7.138, 0.727, 6.341], [8.291, 10.328, 11.518], [8.919, 4.444, 7.03], [8.658, 4.427, 8.649], [4.135, 9.626, 8.854], [7.353, 4.271, 9.566], [5.373, 9.218, 9.758], [4.385, 6.465, 12.19], [6.092, 4.233, 8.527], [0.836, 1.273, 10.04], [2.488, 2.455, 7.047], [8.942, 10.105, 8.407], [6.124, 3.7, 6.983], [1.508, 7.546, 6.269], [8.492, 1.073, 5.496], [7.249, 5.457, 10.666], [8.604, 0.088, 9.937], [0.15, 7.538, 10.907], [3.309, 4.565, 8.513], [6.03, 0.002, 5.395], [0.724, 1.404, 5.418], [1.773, 3.85, 10.476], [3.808, 2.268, 22.494], [5.558, 3.384, 22.775], [0.311, 4.795, 22.293], [5.551, 4.755, 24.244], [6.353, 2.754, 16.844], [7.314, -0.225, 20.136], [7.176, 5.169, 20.276], [7.311, 0.802, 23.884], [7.309, 10.045, 22.302], [10.659, 0.965, 14.232], [2.057, 10.005, 24.256], [2.234, 1.482, 17.924], [7.305, 7.519, 22.485], [5.662, 8.955, 20.546], [7.631, 6.3, 18.456], [8.431, 1.086, 15.759], [5.575, 2.34, 18.901], [3.85, 10.061, 20.114], [0.309, 5.026, 20.185], [4.213, 9.945, 16.356], [3.796, 4.795, 22.293], [9.207, 2.492, 18.93], [9.062, 3.383, 22.778], [9.055, 4.758, 24.245], [2.278, 0.908, 20.003], [5.64, 6.287, 20.264], [9.063, 10.006, 24.254], [5.558, 10.006, 24.258], [5.556, 8.636, 22.785], [5.709, 7.587, 18.675], [3.805, 10.044, 22.301], [7.366, 1.021, 18.263], [0.31, 2.268, 22.496], [3.802, 6.046, 23.878], [2.059, 3.386, 22.781], [0.38, -0.088, 20.178], [0.31, 10.046, 22.297], [0.304, 7.52, 22.488], [5.562, 1.948, 24.304], [2.051, 7.199, 24.308], [9.274, 3.667, 20.632], [3.32, 1.508, 16.026], [5.703, 1.004, 20.387], [3.81, 0.799, 23.884], [7.45, 5.499, 15.26], [3.807, 6.501, 15.638], [5.919, 0.352, 15.936], [2.061, 1.948, 24.312], [5.556, 7.196, 24.306], [5.229, 8.413, 16.956], [5.356, 3.705, 20.593], [7.303, 6.049, 23.874], [9.975, 3.535, 14.78], [7.301, 4.794, 22.289], [7.459, 4.679, 16.985], [9.056, 8.636, 22.781], [0.31, 0.797, 23.885], [8.954, 3.25, 17.054], [5.308, 5.498, 17.629], [1.813, 8.15, 18.348], [7.312, 2.269, 22.491], [9.052, 7.198, 24.305], [8.997, 0.91, 20.367], [3.013, 5.743, 19.524], [2.054, 8.636, 22.782], [3.804, 7.519, 22.494], [4.338, 0.654, 18.305], [1.924, 8.974, 20.586], [2.055, 4.756, 24.255], [9.06, 1.949, 24.311], [9.048, 8.826, 20.69], [0.304, 6.05, 23.878], [2.253, 10.027, 17.519], [2.006, 3.756, 20.706], [2.274, 4.712, 16.905], [9.436, 5.622, 16.77], [3.154, 9.021, 14.838], [3.57, 4.379, 20.19], [0.349, 4.371, 16.376], [3.598, 2.707, 14.746], [8.961, 8.03, 15.391], [4.584, 4.005, 15.444], [0.609, 5.815, 14.981], [3.668, 3.195, 18.782], [0.429, 6.719, 19.069], [3.941, 5.167, 16.541], [7.283, 3.613, 19.016], [3.153, 6.52, 13.253], [9.11, 7.638, 19.168], [0.847, 2.343, 16.507], [10.004, 1.875, 15.334], [7.5, 8.746, 18.735], [10.422, 9.071, 18.644], [1.513, 9.695, 11.671], [10.12, 2.929, 11.658], [9.013, 6.233, 20.518], [0.729, 7.994, 13.512], [9.12, 6.428, 14.783], [0.251, 3.992, 18.533], [2.186, 7.446, 14.65]]}, "run_times": ["melt and quench of 2 cells with the learned potential PET-MAD, 64 runs (172 atoms): 1,992 to 7,139 s each on 4 vCPUs (AMD EPYC, Intel Xeon).", "r²SCAN relaxation, 128 runs (172 atoms): 123 to 1,000 s each on 16 vCPUs (AMD EPYC, Intel Xeon).", "HSE06 single point, 4 runs (172 atoms): 624 to 1,039 s each on 16 vCPUs (AMD EPYC, Intel Xeon)."]}